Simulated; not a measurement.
{"formula": "Fe7Ir", "space_group": "P4/mmm", "property": "phonon-limited electrical resistivity", "method": {"name": "Harmonic phonons and their coupling to each spin's electrons by linear response in PBEsol, without spin–orbit coupling, and then the Boltzmann equation with the spins held in the ground state's order, whose result our own script scales to the converged plasma energies", "program": "dft", "known_error": "It leaves out magnons and disorder of the spins, and in our tests it gave 0.24 to 0.79 times the measured resistivities of seven magnets that are ordered at 300 K, and Fe's current a polarisation of 21%, against 77% measured in a film (arXiv:2412.20531)."}, "notes": ["Its metals are perfectly ordered here, and a real alloy of them may not be. The resistivity is the ordered model's. Scattering by disorder is left out, and can far outweigh the phonons', so the disordered alloy's may be many times higher.", "The mesh of phonons stands for a supercell 11 Å wide.", "The resistivity that is given without an axis is the inverse of the conductivity's mean over directions, any mean free path is a mean too, and each plasma energy a root mean square.", "The current is shared between the spins by Ziman's formula, as if only phonons scattered, and no collision flipped a spin.", "Magnons and disorder of the spins are left out. They add to the resistivity and mix the two spins' currents, the more so the nearer the ordering temperature is, which isn't calculated here. Spin–orbit coupling, which mixes the spins, is left out too, and may matter with Ir.", "A magnet's phonons are interpolated plainly, with no correction from the mesh for the Fermi surface, which can put λ a fifth or more off.", "These numbers are for spins that are held in order, which can itself make directions differ. If the real crystal orders only below 300 K, or not at all, then at 300 K its current isn't polarised, and any disordered moments may scatter more than the phonons do.", "It's in PBEsol since we don't run r²SCAN's linear response on magnets.", "The remaining notes are on the crystal's structure and ground state.", "The magnetic orders were compared without spin–orbit coupling, which is strong on Ir, and can change which is lowest.", "r²SCAN can give a metal moments that are too large, or that the real one lacks, and can choose the wrong order."], "caution": "Some of these results are doubtful; see the notes after them.", "structure": {"cell": {"a": 4.107, "c": 5.793}, "sites": [["Fe", "1a", 0, 0, 0], ["Fe", "1b", 0, 0, 0.5], ["Fe", "1c", 0.5, 0.5, 0], ["Fe", "4i", 0, 0.5, 0.2444], ["Ir", "1d", 0.5, 0.5, 0.5]], "relaxed_in": "r²SCAN", "starting_structure": "a calculated one from the Open Quantum Materials Database"}, "values": {"resistivity_300K_microohm_cm": 15, "resistivity_by_axis_300K_microohm_cm": {"a": 14, "c": 15}, "current_weighted_mean_free_path_300K_nm": 7.8, "currents_spin_polarisation_towards_the_majority_percent": -20, "largest_size_of_that_polarisation_along_any_direction_percent": 22, "carriers_by_spin": {"majority": {"plasma_energy_eV": 2.8, "states_at_fermi_level_per_eV_per_atom": 0.5, "electron_phonon_coupling_lambda": 0.23, "transport_electron_phonon_coupling": 0.26}, "minority": {"plasma_energy_eV": 3.4, "states_at_fermi_level_per_eV_per_atom": 0.26, "electron_phonon_coupling_lambda": 0.25, "transport_electron_phonon_coupling": 0.26}}}, "ground_state": {"method": "r²SCAN", "program": "dft", "energy_above_hull_meV_per_atom": 0, "magnetic_order": "ferromagnetic"}, "notes_on_the_results": {"notes": ["The values aren't for the structure given, but for the one to which it relaxes again in PBEsol, where its volume is 5.2% smaller. The moments within its atoms' spheres are 16% below the ground state's, and its net moment is 17.47 μB per formula unit, against the ground state's 19.86.", "Any mean free path isn't scaled to the converged plasma energies, and its convergence wasn't checked. With an eighth of the points on the mesh for the Fermi surface, the resistivity differs by up to 6%. For any spin that carries much of the current, the full mesh's density of states is within 3% of the converged one. The phonons' own mesh wasn't refined. At q = (0.5, 0, 0), q = (0.5, 0, 0.5), q = (0.5, 0.5, 0) and q = (0.5, 0.5, 0.5) in the reciprocal axes of the cell that is given, where a distortion would double the primitive cell, the phonons are merely interpolated, so an instability there could be missed."]}, "run_times": {"this_property": ["PBEsol single point, 2 runs (8 atoms, spin-polarised): 4 s (96 k-points) and 15 s (864 k-points) on 4 vCPUs (AMD EPYC).", "PBEsol relaxation (8 atoms, 392 k-points, spin-polarised, 6 steps): 18 s on 4 vCPUs (AMD EPYC).", "PBEsol DFPT electron–phonon coupling with its ground state and Boltzmann resistivity (8 atoms, 486 k-points, 18-point q-mesh, 9,216-point fine k- and q-mesh, spin-polarised): 48 min on 60 vCPUs (Intel Xeon).", "Together these used 48 vCPU-hours."]}}